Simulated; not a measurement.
{"formula": "SiS2", "space_group": "P2_1/c", "property": "point defect", "of": {"defect": "S vacancy", "site": ["S", "4e", 0.2521, 0.1412, 0.4903]}, "method": {"name": "r²SCAN+rVV10 supercell at one k-point, searched from several starting structures in PBEsol, corrected for its size, and set against HSE06's band edges", "program": "VASP 6.6.1, with our DFT code for the band edges and the permittivity, and pydefect 0.10.1 for the correction", "known_error": "Seven anion vacancies' levels were 0.6 eV from measured ones on average; formation energies were 0.5 eV off for Schottky and Frenkel pairs, nearly all in halides, and a like calculation of neutral oxygen vacancies was 0.8 eV off."}, "notes": ["Charges from +2 to −2 were calculated, in a supercell of 48 atoms whose images lie 10.8 Å apart. There, at one mean-value k-point, away from Γ, VASP relaxed 15 defect structures with PBEsol, and then, with r²SCAN+rVV10, the best at each charge that the defect held. A relaxation stops, often at its first step in the second functional, once it is predicted to gain under 4 meV more in the first or 8 meV in the second, and that gain is counted. One that runs out of steps may have up to 50 meV left. The size correction (after Kumagai and Oba) uses a static permittivity of 4.1 to 6.7 by axis. Of two sites it is on the one that is lowest at a charge of +2, by 0.57 eV in PBEsol. Its other charges were started only there, and on another site its levels may differ.", "The remaining notes are on the crystal's structure and ground state.", "The gap in r²SCAN+rVV10 is typically 20 to 30% too narrow, by our tests."], "caution": "Some of these results are doubtful; see the notes after them.", "values": {"host_band_gap_eV": 4.08, "stable_charges": [2, 0, -1], "transition_levels": [{"charges": "+2/0", "above_valence_band_eV": 0.78, "below_conduction_band_eV": 3.3}, {"charges": "0/-1", "above_valence_band_eV": 3.57, "below_conduction_band_eV": 0.52}], "formation_energy_with_fermi_level_at_valence_band_top_eV": {"+2": -0.33, "0": 1.24, "-1": 4.8, "-2": 8.94}, "formation_energy_with_fermi_level_in_mid_gap_eV": 1.24, "growth_for_these_energies": {"favours_the_defect": "most", "chemical_potentials_from_elements_at_0_K_eV": {"S": -1.13}, "in_equilibrium_with": ["elemental Si"]}, "opposite_growth": {"chemical_potentials_from_elements_at_0_K_eV": {"S": 0.0}, "in_equilibrium_with": ["elemental S"], "adds_to_formation_energy_eV": 1.13}, "unpaired_electrons": {"+2": 0, "0": 0, "-1": 1}, "capture_of_a_carrier": {"charge_before": -1, "captures": "hole", "zero_phonon_line_eV": 3.57, "relaxation_energy_eV": 0.78, "mean_phonon_energy_meV": 37, "huang_rhys_factor": 21.2, "classical_barrier_to_nonradiative_capture_eV": 2.5, "emission_peak_if_radiative_eV": 2.79, "emission_width_at_300_K_eV": 0.51}}, "structure": {"cell": {"a": 6.192, "b": 7.814, "c": 5.843, "beta": 103.78}, "sites": [["Si", "4e", 0.1223, 0.1352, 0.1171], ["S", "4e", 0.2286, 0.6065, 0.5115], ["S", "4e", 0.2521, 0.1412, 0.4903]], "relaxed_in": "r²SCAN+rVV10", "starting_structure": "a calculated one from the Materials Project"}, "ground_state": {"method": "r²SCAN+rVV10", "program": "our DFT code", "energy_above_hull_meV_per_atom": 0, "magnetic_order": "none"}, "notes_on_the_results": {"notes": ["Aligned by the mean electrostatic potential, HSE06's valence-band top lies 0.45 eV below r²SCAN+rVV10's, and its conduction-band bottom 0.25 eV above r²SCAN+rVV10's, whose gap is 3.38 eV with the supercell's settings. Unless it is said below, a deep level stays put while those edges move, so its depth changes by that edge's shift.", "The level (+2/0) takes more than one electron at once (negative U), and there the charge +1 lies 1.05 eV higher.", "At a charge of +2, one Si atom nearby moves 1.6 Å away from the site, and then has 4 S at 2.10 to 2.35 Å, while one other Si atom moves 1.3 Å away from the site. At a charge of 0, its 2 nearest Si (at first 2.13 Å away) move about 0.2 Å inwards. At a charge of −1, with one unpaired electron and 77% of the atoms' spin on two Si and one S, its 2 nearest Si (at first 2.13 Å away) move by 0.1 to 0.4 Å inwards.", "At a charge of −1 the defect can capture a hole from the valence-band top, which frees 3.57 eV. The atoms then move, by 4.7 amu^½ Å in mass-weighted distance, and give 0.78 eV to phonons, so the emission peaks at 2.79 eV. Of that relaxation, 0.09 eV is the correction for the cell's size, mostly for the ions' polarisation beyond it. The motion and its forces are only those within the cell. By the forces that set off that motion, the phonons' mean energy is 37 meV, and so the Huang–Rhys factor is 21. That makes the band 0.40 eV wide at half its height in the cold, and 0.51 eV at 300 K. The two states' parabolas cross 2.5 eV up, which is the classical barrier to capture without light. Any error in HSE06's gap passes into these energies. Stiff modes rule the phonons' mean energy, so the Huang–Rhys factor is a lower bound. In our tests in GaN, this method's emission peaks were 0.15 to 0.9 eV too low.", "With the Fermi level at the valence-band top, the formation energy is 1.51 eV at a charge of +1. By these runs that charge is never stable.", "With the Fermi level less than 0.16 eV above the valence-band top its energy is below zero, so it would form until it had pushed the Fermi level back.", "The size correction reaches 1.6 eV, so the energy at a charge of −2 is less sure. Only the nearest neighbours are listed, so longer bonds may be left out. HSE06 often makes so wide a gap too narrow, by a few tenths of an eV or, in the widest, by over 2 eV, so levels may lie further from one edge or both than is given, and one just inside the true gap may be missed. The edges' error also passes into the formation energies of charged states, and of those with a shallow or localised carrier."]}, "run_times": {"this_property": ["Our DFT code, r²SCAN single point, 2 runs (12 atoms): 7 s (36 k-points) and 8 s (150 k-points) on 4 vCPUs.", "Our DFT code, r²SCAN single point with band energies, 3 runs (12 atoms): from 8 s (36 k-points, bands at 20 k-points) to 20 s (36 k-points, bands at 109 k-points) on 4 vCPUs (Intel Xeon), summing to 38 s.", "Our DFT code, HSE06 single point with band energies (12 atoms, 20 k-points, bands at 5 k-points): 48 s on 16 vCPUs (AMD EPYC).", "Our DFT code, r²SCAN DFPT Γ-point phonons, permittivity and Born charges with their ground state (12 atoms, 36 k-points, further k-points of its own for the field's response): 50 s on 4 vCPUs (Intel Xeon 6975P-C).", "pydefect, finite-size charge corrections, 16 runs: 2 to 3 s each on 4 vCPUs, summing to 38 s.", "Its runs, timed or not, include those on the perfect crystal, and any on an element, but not those behind its hull of competing phases."]}}